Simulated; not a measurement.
{"material": "amorphous La₀.₇Zr₀.₃O₁.₆₅ on Si₃Ge", "family": "amorphous insulators on silicon, germanium and other cubic channels", "design": {"channel": "Si3Ge", "host": "La", "guest": "Zr", "share": 0.3, "nitrogen": 0}, "what": "one cell of amorphous La₀.₇Zr₀.₃O₁.₆₅", "formula": "La26Zr11O61", "method": "Quenched from the melt with the learned potential PET-MAD, which also gave the vibrations, and relaxed with its cell in r²SCAN (our DFT code). The gap with vibrations is from one snapshot, so its difference from the gap at rest is noisy. A gap is at Γ. It passes over one filled level for every 20 anions, and up to as many empty ones that are spread over fewer than ten atoms. The optical permittivity is from r²SCAN in VASP.", "check_against_measurements": {"summary": "This method failed its check, against internal photoemission from one group on 12 channels and photoemission from seven groups on silicon. Between channels, a change in the insulator's conduction edge over the channel's valence edge was 0.68 eV off (root mean square), where 0.5 was allowed and predicting no change gives 0.70. A change of insulator was 0.69 eV off for electrons, against 0.64, and 0.87 for holes, against 0.92. Without silica, both were about twice as far off as predicting no change. Against internal photoemission, the conduction edges of insulators other than silica lay 0.5 eV too low on silicon, on average, and 0.5 eV too high on germanium. Barriers for holes were 0.7 eV too high on average, and Al₂O₃'s and HfO₂'s on silicon 0.9 to 2.3 eV too high. Nine of the alloy channels weren't compared, SiGe among them. The channel's gap, which the barrier for electrons subtracts, is unchecked, as are the density, the permittivity and the bonds.", "properties": {}}, "caveats": ["By our own rule, a cell is partly crystallised if its cations' strongest Bragg peak is over half a perfect crystal's. Glassy ones have 0.15 to 0.4 of it, and some lie between.", "The hybrid's gaps of these glasses can miss those of real films by about 2 eV either way. Silica's is 9.9 eV against a measured 8.9 (Afanas'ev and Stesmans, 2000)."], "quench_ps": 13.8, "partly_crystallised": true, "density_g_cm3": 6.077, "optical_permittivity_zz": 4.352, "gap_ev": {"r2scan": 4.296, "hse06": 5.371, "dielectric_dependent_pbe0": 5.941, "dielectric_dependent_pbe0_with_vibrations": 5.683}, "cations": {"La": {"anions_around": 7.0, "median_bond_angstrom": 2.491}, "Zr": {"anions_around": 6.0, "median_bond_angstrom": 2.104}}, "largest_force_left_ev_angstrom": 0.043, "structure_from_learned_potential": {"lattice_angstrom": [[11.52, 0.0, 0.0], [0.0, 11.52, 0.0], [0.0, 0.0, 11.52]], "sites_fractional": [["O", 0.8072, 0.4401, 0.623], ["O", 0.5005, 0.8522, 0.7884], ["O", 0.1047, 0.1902, 0.0285], ["O", 0.6187, 0.2058, 0.088], ["La", 0.2856, 0.5015, 0.4871], ["Zr", 0.6699, 0.5846, 0.3306], ["O", 0.1495, 0.8438, 0.8715], ["La", 0.1218, 0.694, 0.7207], ["La", 0.7845, 0.8755, 0.1798], ["O", 0.7451, 0.1951, 0.8258], ["O", 0.5431, 0.5872, 0.4531], ["La", 0.4029, 0.4815, 0.7843], ["O", 0.9594, 0.8137, 0.6838], ["O", 0.9932, 0.2906, 0.785], ["O", 0.2342, 0.3625, 0.8093], ["La", 0.9111, 0.1935, 0.9592], ["Zr", 0.6385, 0.4438, 0.551], ["O", 0.5661, 0.9824, 0.2282], ["La", 0.0904, 0.4658, 0.9233], ["Zr", 0.5998, 0.7798, 0.9224], ["O", 0.7201, 0.7516, 0.7833], ["O", 0.3199, 0.3943, 0.3189], ["La", 0.2678, 0.0779, 0.4466], ["O", 0.4635, 0.1694, 0.4272], ["Zr", 0.264, 0.79, 0.5009], ["La", 0.4489, 0.7994, 0.2449], ["Zr", 0.4785, 0.2288, 0.6089], ["O", 0.5991, 0.5385, 0.7008], ["La", 0.9599, 0.0932, 0.3585], ["O", 0.1392, 0.9045, 0.4124], ["O", 0.8915, 0.7308, 0.0855], ["O", 0.1874, 0.1199, 0.7995], ["O", 0.0778, 0.4967, 0.2896], ["La", 0.8546, 0.2418, 0.6297], ["La", 0.3073, 0.7487, 0.9691], ["La", 0.7728, 0.5386, 0.8093], ["Zr", 0.6023, 0.2585, 0.9168], ["O", 0.2394, 0.8416, 0.1486], ["La", 0.5499, 0.7226, 0.6258], ["O", 0.9125, 0.2993, 0.3904], ["O", 0.8312, 0.5233, 0.2727], ["Zr", 0.4965, 0.0436, 0.0706], ["La", 0.7814, 0.3351, 0.2151], ["La", 0.0446, 0.9962, 0.7107], ["La", 0.8972, 0.7997, 0.8972], ["O", 0.2754, 0.6998, 0.3417], ["O", 0.6501, 0.7436, 0.2638], ["O", 0.4745, 0.2696, 0.7846], ["O", 0.6633, 0.3928, 0.384], ["O", 0.5235, 0.0574, 0.6394], ["O", 0.1264, 0.6661, 0.523], ["O", 0.4874, 0.8565, 0.0449], ["O", 0.4073, 0.8912, 0.4377], ["O", 0.956, 0.0056, 0.9045], ["O", 0.2165, 0.3926, 0.07], ["La", 0.5971, 0.007, 0.4338], ["La", 0.1329, 0.9892, 0.0285], ["O", 0.8414, 0.0382, 0.6343], ["O", 0.3311, 0.018, 0.975], ["Zr", 0.1086, 0.8143, 0.2692], ["O", 0.4492, 0.4036, 0.5771], ["O", 0.2313, 0.9101, 0.6305], ["O", 0.4784, 0.6364, 0.8985], ["O", 0.8011, 0.9595, 0.3686], ["Zr", 0.9615, 0.5914, 0.1674], ["O", 0.6873, 0.6413, 0.9908], ["O", 0.7721, 0.6237, 0.4781], ["O", 0.4308, 0.6309, 0.1233], ["O", 0.6017, 0.4743, 0.1925], ["O", 0.9672, 0.6054, 0.8334], ["O", 0.0593, 0.1512, 0.5725], ["O", 0.462, 0.3905, 0.9756], ["O", 0.2389, 0.595, 0.8548], ["O", 0.1306, 0.4092, 0.5752], ["O", 0.5439, 0.0817, 0.9044], ["O", 0.391, 0.1648, 0.1433], ["La", 0.0929, 0.3015, 0.2071], ["La", 0.2644, 0.5447, 0.1919], ["O", 0.302, 0.1935, 0.6094], ["O", 0.65, 0.2682, 0.5875], ["O", 0.9037, 0.1807, 0.1747], ["O", 0.7252, 0.8982, 0.975], ["La", 0.3622, 0.0058, 0.7694], ["O", 0.691, 0.4105, 0.9476], ["La", 0.6842, 0.9979, 0.7546], ["La", 0.4814, 0.2958, 0.2648], ["Zr", 0.1498, 0.2653, 0.6846], ["La", 0.9558, 0.4998, 0.4532], ["O", 0.9715, 0.7142, 0.3112], ["O", 0.3451, 0.6714, 0.6108], ["O", 0.1483, 0.1428, 0.3123], ["O", 0.6668, 0.8681, 0.5601], ["La", 0.2969, 0.2373, 0.9618], ["O", 0.1151, 0.6296, 0.0838], ["O", 0.9469, 0.4251, 0.0825], ["Zr", 0.559, 0.5285, 0.0337], ["La", 0.851, 0.8112, 0.511], ["O", 0.0092, 0.9371, 0.1986]]}, "structure_after_r2scan": {"lattice_angstrom": [[11.363, 0.151, -0.189], [0.151, 11.914, -0.573], [-0.189, -0.573, 11.317]], "sites_fractional": [["O", 0.8067, 0.4383, 0.6281], ["O", 0.4816, 0.8291, 0.81], ["O", 0.1236, 0.1923, 0.0159], ["O", 0.6337, 0.2587, 0.1261], ["La", 0.2922, 0.5057, 0.492], ["Zr", 0.6586, 0.5949, 0.3493], ["O", 0.1195, 0.8456, 0.8952], ["La", 0.1318, 0.7035, 0.7066], ["La", 0.7897, 0.8317, 0.1895], ["O", 0.7413, 0.1995, 0.8461], ["O", 0.5412, 0.5761, 0.4765], ["La", 0.4271, 0.4823, 0.8092], ["O", 0.959, 0.8225, 0.6827], ["O", 0.011, 0.2942, 0.7735], ["O", 0.2512, 0.3578, 0.7895], ["La", 0.9246, 0.224, 0.953], ["Zr", 0.6337, 0.4369, 0.5569], ["O", 0.5015, 0.9884, 0.2537], ["La", 0.1007, 0.4701, 0.8894], ["Zr", 0.6084, 0.7782, 0.9434], ["O", 0.7239, 0.7419, 0.8021], ["O", 0.3005, 0.403, 0.3075], ["La", 0.3272, 0.0764, 0.3637], ["O", 0.4922, 0.1829, 0.4208], ["Zr", 0.2604, 0.8036, 0.4832], ["La", 0.458, 0.7898, 0.2322], ["Zr", 0.4824, 0.227, 0.6108], ["O", 0.6016, 0.5441, 0.7003], ["La", 0.9751, 0.0835, 0.3587], ["O", 0.1099, 0.8753, 0.4028], ["O", 0.8578, 0.6608, 0.0255], ["O", 0.2114, 0.1232, 0.7739], ["O", 0.9805, 0.4488, 0.2824], ["La", 0.8544, 0.2379, 0.6246], ["La", 0.308, 0.7843, 0.9521], ["La", 0.779, 0.5448, 0.8213], ["Zr", 0.6067, 0.2747, 0.9444], ["O", 0.2379, 0.8593, 0.1537], ["La", 0.5597, 0.7244, 0.6325], ["O", 0.8873, 0.2587, 0.4189], ["O", 0.7534, 0.5297, 0.1962], ["Zr", 0.4651, 0.0398, 0.076], ["La", 0.8073, 0.3255, 0.2423], ["La", 0.0416, 0.003, 0.7123], ["La", 0.9155, 0.8037, 0.9005], ["O", 0.2672, 0.6993, 0.325], ["O", 0.6414, 0.7677, 0.3519], ["O", 0.4878, 0.28, 0.7962], ["O", 0.6654, 0.4082, 0.377], ["O", 0.5372, 0.0637, 0.6495], ["O", 0.1017, 0.6251, 0.5149], ["O", 0.4817, 0.8704, 0.0467], ["O", 0.3948, 0.8979, 0.4518], ["O", 0.9386, 0.0232, 0.8926], ["O", 0.2191, 0.3955, 0.0481], ["La", 0.6183, 0.9899, 0.4503], ["La", 0.1169, 0.0068, 0.056], ["O", 0.8371, 0.0466, 0.6415], ["O", 0.319, 0.0134, 0.9672], ["Zr", 0.1037, 0.7831, 0.2369], ["O", 0.4468, 0.3974, 0.5881], ["O", 0.2173, 0.8875, 0.6492], ["O", 0.5792, 0.6066, 0.9128], ["O", 0.808, 0.9584, 0.3698], ["Zr", 0.9337, 0.566, 0.1488], ["O", 0.6312, 0.7159, 0.1131], ["O", 0.7936, 0.6163, 0.475], ["O", 0.4019, 0.6569, 0.0644], ["O", 0.5165, 0.5416, 0.2315], ["O", 0.9817, 0.6061, 0.7979], ["O", 0.0511, 0.1398, 0.5644], ["O", 0.4769, 0.41, 0.0076], ["O", 0.2563, 0.6018, 0.8373], ["O", 0.1416, 0.3855, 0.5534], ["O", 0.5367, 0.1068, 0.9401], ["O", 0.3752, 0.1744, 0.1616], ["La", 0.1246, 0.3028, 0.2005], ["La", 0.2997, 0.5417, 0.1631], ["O", 0.3124, 0.1713, 0.5712], ["O", 0.6506, 0.2705, 0.5855], ["O", 0.9361, 0.1873, 0.167], ["O", 0.7343, 0.8919, 0.9954], ["La", 0.3694, 0.997, 0.7425], ["O", 0.7057, 0.4195, 0.9622], ["La", 0.7117, 0.006, 0.7783], ["La", 0.4915, 0.3165, 0.2707], ["Zr", 0.1663, 0.252, 0.6551], ["La", 0.9629, 0.4841, 0.4914], ["O", 0.9346, 0.713, 0.2785], ["O", 0.3372, 0.688, 0.5864], ["O", 0.1524, 0.1188, 0.2722], ["O", 0.6819, 0.8676, 0.5888], ["La", 0.303, 0.2367, 0.9424], ["O", 0.103, 0.6294, 0.1253], ["O", 0.9617, 0.4219, 0.0353], ["Zr", 0.6002, 0.5399, 0.0699], ["La", 0.8628, 0.8003, 0.4992], ["O", 0.9904, 0.8922, 0.1553]]}, "run_times": ["r²SCAN and HSE06 on the channel's crystal in our DFT code (8 atoms): 120 s on 16 vCPUs (Intel Xeon).", "melt, quench and vibrations of the glass with PET-MAD, 6 runs (98 atoms): 1,840 to 1,894 s each on 4 vCPUs (AMD EPYC).", "r²SCAN relaxation of the glass in our DFT code, 6 runs (98 atoms): 285 to 915 s each on 16 vCPUs (AMD EPYC, Intel Xeon).", "levels of the glass in our DFT code, once with HSE06 and twice with dielectric-dependent PBE0, 6 runs (98 atoms): 290 to 583 s each on 16 vCPUs (AMD EPYC).", "melt and quench of the insulator on the channel with PET-MAD, 10 runs (210 atoms): 434 to 1,147 s each on 16 vCPUs (AMD EPYC, Intel Xeon).", "r²SCAN relaxation of the stack in our DFT code, 10 runs (210 atoms): 219 to 472 s each on 16 vCPUs (AMD EPYC, Intel Xeon)."]}